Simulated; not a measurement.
{"defect": "N in place of O", "place": "9.8 Å from the electrode's outer plane at interface 1, in the monoclinic ZrO₂", "stack": "monoclinic ZrO₂(010) between TiN(001) electrodes", "series": ["N in place of O, in a stack of monoclinic ZrO₂(010) between TiN(001) electrodes, by its depth", "Impurities in place of O in the middle of the oxide, in a stack of monoclinic ZrO₂(010) between TiN(001) electrodes, by the element", "N in place of O in the middle of the oxide, for monoclinic ZrO₂ between electrodes, by the electrode"], "model": "The clean cell has 288 atoms and an area of 108 Å², with sides of 10.7 and 10.8 Å. It repeats the electrode and the oxide with no vacuum, so it's a shorted capacitor with two interfaces, whose outer planes of metal are 21.6 Å apart. The electrode is 5 atomic planes of rock-salt TiN(001). It's strained by +3.3% and −2.3% in the plane, to fit the oxide, which has r²SCAN's lattice. The oxide has its exact formula, with no further oxygen for the electrode. From interface 1 to 2, its planes of 8 cations have 12, 12, 16, 16, 16, 16, 13 and 11 O atoms before, between and after them. The electrode has drawn O outwards, so that the oxide's outer layers are rebuilt and have O vacancies of their own. The learned potential PET-MAD annealed its faces from 2200 K, with springs that kept the electrode whole and the layers from mixing. r²SCAN took the lowest of 3 such stacks, tried 14 local disturbances on it (none of the last round lowered it by over 0.06 eV), and relaxed its atoms and period. It is one model, and a real interface has many structures. This stack's scavenging energies on an inner site of N are for the electrode's middle plane. ", "method": "Plane-wave PAW DFT, with waves that fade out about a cutoff of 510 eV and end at 561, a shifted 2×2×1 k-mesh and 0.2 eV of Gaussian smearing, extrapolated to none. The meta-GGA r²SCAN and the screened hybrid HSE06 each relaxed all the atoms, and the meta-GGA LAK is a single point on r²SCAN's structures. Each functional's last run had a search for lower electronic states, and a free spin unless a note says otherwise. A hybrid gives the oxide the widest gap of these, and is the least suited to the metal. The learned potential PET-MAD relaxed 12 starts at this site. r²SCAN relaxed 1 of the resulting forms, and then the lowest with its ions moved as for a higher and a lower charge. HSE06 began from r²SCAN's lowest, from any near rival of another charge, and with those moves if a level lay near the Fermi level. Before r²SCAN's lowest form was chosen, another learned potential relaxed 64 distortions of the best so far, which gave no new form to try. The lattice is the clean stack's. Every formation energy includes r²SCAN's step to a 4×4×1 mesh, which is +0.01 eV. The oxide's band edges are its bulk's in the same functional, lined up by the potential at its inner atoms. The cell is neutral, so any charge on the defect comes from the electrodes, whose Fermi level sets it. Every value is for this cell's 9.2 × 10¹³ defects per cm², with no correction to a lone defect. Inside the oxide that density favours smaller charges, lowers a positive defect's levels and raises a negative one's. No value has vibrations or temperature.", "known_errors": "Against 10 measured barriers for electrons, in stacks with stoichiometric interfaces, HSE06 was 1.34 eV off on average (42% of their size), mostly too low. That failed our check, as it did no better between like cases than predicting no change. Against 8 measured barriers for electrons, in stacks with oxidised interfaces, HSE06 was 0.80 eV off on average (25% of their size), mostly too low. That failed our check, as it did no better between like cases than predicting no change. A defect's shift of the barrier had the measured sign in 9 of 9 cases in HSE06, as a median over sites, though 7 of those medians were under 0.1 eV. No formation energy or size of a shift was checked. Where this model's barriers differ from a real gate's, a defect inside the oxide can take another charge there, and its energy differs by about its charge times that. In r²SCAN, doubling the cell's area (at one k-point) lowered the formation energies of charged defects inside the oxide by 0.07 to 0.21 eV in HfO₂ (four cases, averaging 3.5% of their mean size) and by 0.4 to 0.5 eV in SiO₂ (three, 23%). It moved two in amorphous Al₂O₃ by −0.1 and +0.7 eV, the second of which had rebuilt the small cell's glass, and two at an interface by up to 0.06 eV. A harder search, from other random starts, agreed within 0.02 eV in 22 of 23 sampled cases, and lowered one O vacancy in a glass by 1.4 eV (23%). Both used only PET-MAD. Further starts from another learned potential lowered 5 of 50 cases by over 0.1 eV, by a median of 0.4 eV (19%) and up to 4.8, and the method says whether this case had those. No search annealed, so a lower form can still be missed, above all in a glass.", "conventions": "A formation energy exchanges atoms with N₂ molecules and O₂ molecules. Edges and peaks count from the Fermi level, and the near atoms' places from the defect, with z rising through the oxide from interface 1 to 2. The barrier runs from the Fermi level to the oxide's conduction edge, and HSE06's is for its own relaxed stack. The bands' shift fades towards a far electrode because the two are shorted. A peak is one in the density of Kohn–Sham states on the oxide's atoms near the defect, between −5 and +2.8 eV, and isn't a charge transition level. An orbital of both spins that lay wholly on those atoms would count as two states. The defect's charge state counts from the clean site, and is inferred from the count of electrons, the spin and the electrode's gain of Bader electrons, where those agree. Other charge states are given if they were found within 0.7 eV in r²SCAN, or 0.35 in HSE06. The electrode's gain is a tenth to four fifths of the charge, since the oxide's polarisation offsets part of it, and its outer layer can take part.", "the_site_in_the_clean_stack_in_r²SCAN": [{"atom": "O199", "bonds_angstrom": ["Zr 2.09", "Zr 2.10", "Zr 2.15"], "bader_charge": -1.32}], "formation_energy_eV": {"HSE06": 3.0, "LAK": 3.03, "r²SCAN": 3.04}, "inferred_charge_state": {"HSE06": "−1", "LAK": "−1", "r²SCAN": "−1"}, "electron_barrier_of_the_clean_interface_eV": {"HSE06": 0.67, "LAK": 0.39, "r²SCAN": 0.38}, "agreement_of_the_functionals": {"formation_energy": "the same sign in all, with a spread of 0.04 eV, or 1% of its mean size"}, "relaxed_structure": {"HSE06": {"bonds_angstrom": {"N289": {"Zr183": 1.99, "Zr207": 2.04, "Zr203": 2.09}}, "largest_move_of_a_host_atom_angstrom": {"within 5 Å": 0.1, "beyond": 0.11}, "near_atoms_angstrom": {"N289": [0.0, 0.0, 0.0], "Zr183": [0.96, -1.0, -1.43], "Zr207": [0.0, 1.69, 1.15], "Zr203": [-1.67, -1.04, 0.7], "O189": [-0.46, -2.5, -0.46], "O211": [-1.73, 0.64, 1.92], "O188": [-2.72, 0.05, -0.72], "O187": [2.7, 0.01, -0.85], "O223": [0.9, 0.68, 2.72], "O175": [0.89, 0.71, -2.72], "O195": [1.28, 2.64, -0.32], "O191": [-1.4, 2.65, -0.32], "O219": [-0.35, -1.99, 2.24], "O194": [2.19, -2.45, -0.32], "Zr205": [0.89, -3.34, 1.14], "Zr180": [-2.69, 1.76, -1.81], "Zr179": [2.62, 1.73, -1.97]}}, "r²SCAN": {"bonds_angstrom": {"N289": {"Zr183": 2.01, "Zr207": 2.05, "Zr203": 2.1}}, "largest_move_of_a_host_atom_angstrom": {"within 5 Å": 0.1, "beyond": 0.11}}}, "electrons": {"HSE06": {"oxide_edges_nearest_the_defect_in_the_clean_stack_eV": {"valence": -4.55, "conduction": 0.66}, "those_edges_as_the_layer_of_defects_shifts_them_eV": {"valence": -4.3, "conduction": 0.91}, "peaks_that_it_adds_in_that_gap": [{"eV": -3.6, "state": "filled", "states_on_the_near_atoms": 3.0, "mostly_on": ["N289"]}], "bader_electrons_gained_by_the_electrode": -0.38, "bader_charges": {"N289": -1.64, "Zr183": 2.61, "Zr207": 2.66, "Zr203": 2.67}, "their_changes_from_the_clean_stack": {"Zr183": -0.12, "Zr207": -0.07, "Zr203": -0.06}, "spin_on_the_near_atoms_muB": 0.0, "shift_of_the_oxide's_bands_eV_by_distance_from_that_interface": {"5 Å": 0.16, "8 Å": 0.22, "11 Å": 0.25, "14 Å": 0.19, "17 Å": 0.12}}, "LAK": {"oxide_edges_nearest_the_defect_in_the_clean_stack_eV": {"valence": -3.9, "conduction": 0.38}, "those_edges_as_the_layer_of_defects_shifts_them_eV": {"valence": -3.68, "conduction": 0.61}, "peaks_that_it_adds_in_that_gap": [{"eV": -3.08, "state": "filled", "states_on_the_near_atoms": 3.5, "mostly_on": ["N289"]}], "bader_electrons_gained_by_the_electrode": -0.35, "bader_charges": {"N289": -1.63, "Zr183": 2.61, "Zr207": 2.65, "Zr203": 2.67}, "their_changes_from_the_clean_stack": {"Zr183": -0.11, "Zr207": -0.07, "Zr203": -0.06}, "spin_on_the_near_atoms_muB": 0.0, "shift_of_the_oxide's_bands_eV_by_distance_from_that_interface": {"5 Å": 0.14, "8 Å": 0.2, "11 Å": 0.23, "14 Å": 0.17, "17 Å": 0.11}}, "r²SCAN": {"oxide_edges_nearest_the_defect_in_the_clean_stack_eV": {"valence": -3.79, "conduction": 0.37}, "those_edges_as_the_layer_of_defects_shifts_them_eV": {"valence": -3.56, "conduction": 0.6}, "peaks_that_it_adds_in_that_gap": [{"eV": -2.97, "state": "filled", "states_on_the_near_atoms": 3.5, "mostly_on": ["N289"]}], "bader_electrons_gained_by_the_electrode": -0.34, "bader_charges": {"N289": -1.6, "Zr183": 2.57, "Zr207": 2.61, "Zr203": 2.63}, "their_changes_from_the_clean_stack": {"Zr183": -0.11, "Zr207": -0.07, "Zr203": -0.06}, "spin_on_the_near_atoms_muB": 0.0, "shift_of_the_oxide's_bands_eV_by_distance_from_that_interface": {"5 Å": 0.14, "8 Å": 0.21, "11 Å": 0.23, "14 Å": 0.18, "17 Å": 0.11}}}, "run_times": ["search of the defect's forms with the learned potential PET-MAD (288 atoms): 241 s on 16 vCPUs (AMD EPYC).", "relaxation with r²SCAN (288 atoms): 156 s on 16 vCPUs (AMD EPYC).", "single point with r²SCAN, 5 runs (288 atoms): 542 to 1,651 s each on 32 vCPUs (AMD EPYC, AMD EPYC 9755).", "relaxation with r²SCAN, 4 runs (288 atoms): 339 to 2,077 s each on 32 vCPUs (AMD EPYC, AMD EPYC 9755, Intel Xeon).", "relaxations with a learned potential, and not DFT (288 atoms): 9 s on one shared H100.", "single point with HSE06, 2 runs (288 atoms): 288 to 314 s each on one H200.", "relaxation with HSE06 (288 atoms): 131 s on one H100.", "relaxation with HSE06 (288 atoms): 1,748 s on 60 vCPUs (AMD EPYC).", "single point with HSE06 (288 atoms): 324 s on one H100.", "single point with LAK, 2 runs (288 atoms): 827 to 1,413 s each on 32 vCPUs (AMD EPYC, AMD EPYC 9755)."]}